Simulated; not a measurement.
{"formula": "Zn2GeSiP4", "space_group": "I-4", "property": "refractive index and optical absorption", "method": {"name": "r²SCAN by independent particles, moved to HSE06's gap, without excitons, local fields, phonons or spin–orbit coupling", "program": "dft", "known_error": "In our tests on 54 crystals with direct gaps over 1.2 eV, it missed the refractive index measured below the gap by 3% on average, while Abbe numbers were about a quarter too high, and absorption near the edge was often only half the measured."}, "notes": ["The onsets share the error of HSE06's gap. In our tests on 150 semiconductors to which it gave 1 to 4 eV, HSE06 missed the measured gap by 0.3 eV on average, and was up to about 1 eV too narrow in ionic ones.", "The remaining notes are on the crystal's structure and ground state.", "The gap in r²SCAN is typically 20 to 30% too narrow, by our tests."], "caution": "Some of these results are doubtful; see the notes after them.", "values": {"refractive_index_at_long_wavelengths": 3.09, "electronic_permittivity": 9.52, "refractive_index_at_589_nm": 3.44, "refractive_index_at_589_nm_by_polarisation": {"across c": 3.43, "along c": 3.48}, "birefringence_at_long_wavelengths": 0.021, "birefringence_at_589_nm": 0.049, "abbe_number": null, "onset_of_direct_absorption_at_1_per_μm_eV": 2.65, "onset_above_band_gap_eV": 0.77, "onset_of_direct_absorption_at_10_per_μm_eV": 3.01, "direct_absorption_at_589_nm_per_μm": 0.016, "efficiency_of_an_ideal_solar_cell_0.5_μm_thick_by_direct_absorption_percent": 9.1}, "structure": {"cell": {"a": 5.412, "c": 10.595}, "sites": [["Zn", "2a", 0, 0, 0], ["Zn", "2c", 0, 0.5, 0.25], ["Ge", "2b", 0, 0, 0.5], ["Si", "2d", 0, 0.5, 0.75], ["P", "8g", 0.2395, 0.2562, 0.6277]], "relaxed_in": "r²SCAN", "starting_structure": "a calculated one from the Open Quantum Materials Database"}, "ground_state": {"method": "r²SCAN", "program": "dft", "energy_above_hull_meV_per_atom": 0, "magnetic_order": "none"}, "notes_on_the_results": {"notes": ["Every transition is moved up by 0.41 eV, which makes the least direct gap 2.07 eV, as in HSE06. The band gap in HSE06 is 1.89 eV, and without phonons nothing is absorbed between the two.", "The transition across r²SCAN's least direct gap, at Γ, is forbidden or nearly so: its Kane energy 2|p|²/m is under 0.01 eV. The first transition at that point whose mean Kane energy is 1 eV or more lies 0.37 eV higher.", "Direct absorption that is under 1 per μm, but can still matter in a thick piece, begins at the least direct gap of 2.07 eV.", "Some polarisation reaches 1 per μm at 2.60 eV, and at 2.69 eV all of them do, a spread of 0.09 eV. By axis, it is first reached at 2.69 eV across c and 2.60 eV along c.", "Up to 9 eV, the mean ε₂, smoothed, has a peak of 18 at 4.6 eV.", "Light of 589 nm lies above the direct gap, so the index there is the real part of a complex one, which we haven't tested and which can change fast with the wavelength. The mean index rises by 0.3768 from 656 to 486 nm, for an Abbe number of 6.5, which doesn't count, since the crystal absorbs at or near those wavelengths.", "Sunlight (AM1.5G) offers 17.3 mA/cm² above the band gap of 1.89 eV, of which a film 500 nm thick on a mirror, with no reflection at its front, absorbs 6.3. With only the radiative loss of a perfect absorber with that gap, a film's efficiency would be 9.1%."]}, "run_times": {"this_property": ["HSE06 single point with band energies, 2 runs (8 atoms, 5×5×5 k-mesh): 53 s (bands at 1 k-point) and 64 s (bands at 3 k-points) on 16 vCPUs (AMD EPYC).", "r²SCAN single point with independent-particle optics, 2 runs (8 atoms, 5×5×5 k-mesh): 8 s (1 k-point for the optics, 14 empty bands) and 1.7 min (31 empty bands) on 4 vCPUs (AMD EPYC).", "Together these used 39 vCPU-minutes."]}}